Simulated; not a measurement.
{"formula": "KGaCr2O8", "space_group": "C2/m", "property": "refractive index and optical absorption", "method": {"name": "r²SCAN by independent particles, moved to HSE06's gap, without excitons, local fields, phonons or spin–orbit coupling", "program": "dft", "known_error": "In our tests on 54 crystals with direct gaps over 1.2 eV, it missed the refractive index measured below the gap by 3% on average, while Abbe numbers were about a quarter too high, and absorption near the edge was often only half the measured."}, "notes": ["The chromate ion also absorbs light below this gap, by an excitation within the ion, so the gap is no edge of absorption. The onsets and the Abbe number are then too high, and the index too low.", "The onsets share the error of HSE06's gap. We have no test on chromates, and in our tests on 35 oxides of other early transition metals with wide gaps, HSE06 lay 1.0 eV above the measured edge of absorption on average.", "Coordinates of k are in the reciprocal axes of the conventional cell.", "The remaining notes are on the crystal's structure and ground state.", "In a chromate or an alkali metal's vanadate, the gap in r²SCAN can be too wide, as four were by 15 to 23% in our tests."], "values": {"refractive_index_at_long_wavelengths": 1.99, "electronic_permittivity": 3.97, "refractive_index_at_589_nm": 2.07, "refractive_index_at_589_nm_by_polarisation": {"nearly perpendicular to the bc plane": 2.04, "along b": 2.09, "at 9° from c": 2.09}, "birefringence_at_long_wavelengths": 0.052, "birefringence_at_589_nm": 0.053, "abbe_number": 16, "onset_of_direct_absorption_at_1_per_μm_eV": 3.88, "onset_above_band_gap_eV": 0.14, "onset_of_direct_absorption_at_10_per_μm_eV": 4.03, "direct_absorption_at_589_nm_per_μm": 0, "efficiency_of_an_ideal_solar_cell_0.5_μm_thick_by_direct_absorption_percent": 0.1}, "structure": {"cell": {"a": 8.53, "b": 5.441, "c": 7.676, "beta": 95.2}, "sites": [["K", "2a", 0, 0, 0], ["Ga", "2c", 0, 0, 0.5], ["Cr", "4i", 0.3757, 0, 0.7038], ["O", "4i", 0.2288, 0, 0.552], ["O", "4i", 0.3165, 0, 0.8951], ["O", "8j", 0.0162, 0.2485, 0.3181]], "relaxed_in": "r²SCAN", "starting_structure": "a calculated one from the Materials Cloud three-dimensional crystals database, as copied in the data set Massive Atomic Diversity"}, "ground_state": {"method": "r²SCAN", "program": "dft", "energy_above_hull_meV_per_atom": 0, "magnetic_order": "none"}, "notes_on_the_results": {"notes": ["Every transition is moved up by 1.14 eV, which makes the least direct gap 3.88 eV, as in HSE06. The band gap in HSE06 is 3.74 eV, and without phonons nothing is absorbed between the two.", "The transition across r²SCAN's least direct gap, at the zone-boundary point k = (1, 0, 0), is weak: its Kane energy 2|p|²/m is 0.50 eV, as a mean over polarisations. The first transition at that point whose mean Kane energy is 1 eV or more lies 2.91 eV higher.", "Some polarisation reaches 1 per μm at 3.88 eV, and at 4.23 eV all of them do, a spread of 0.35 eV. The first polarisation lies at 34° from a and the last at 47° from a, 81° apart.", "Up to 11 eV, the mean ε₂, smoothed, has peaks of 5.5 at 4.8 eV, 6.5 at 6.7 eV and 4.3 at 8.0 eV."]}, "run_times": {"this_property": ["HSE06 single point with band energies (12 atoms, 63 k-points, bands at 9 k-points): 21 s on 16 vCPUs (AMD EPYC).", "r²SCAN single point with independent-particle optics, 2 runs (12 atoms, 96 k-points): 16 s (1 k-point for the optics, 30 empty bands) and 2.4 min (48 empty bands) on 4 vCPUs (AMD EPYC).", "Together these used 16 vCPU-minutes."]}}